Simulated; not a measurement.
{"formula": "C18H34MnN4O14", "space_group": "P-1", "property": "band gap", "method": {"name": "HSE06, without phonons or spin–orbit coupling", "program": "dft", "known_error": "In our tests on eight chalcogenides of divalent manganese, HSE06 missed the measured gap by 0.3 eV on average, and was about 1 eV too narrow in the one oxide."}, "notes": ["The least direct gap is taken within one spin.", "Excitations within a partly filled d shell can absorb light far below this gap.", "Coordinates of k are in the reciprocal axes of the conventional cell.", "The remaining notes are on the crystal's structure and ground state.", "r²SCAN+rVV10 can choose the wrong magnetic order, or give one to a crystal that really has none."], "caution": "The crystal's structure or ground state is in some doubt; see the notes after the results.", "values": {"band_gap_eV": 3.48, "gap_type": "indirect", "valence_top_at": "Γ", "conduction_bottom_at": "zone-boundary point k = (0, 0.5, 0)", "least_direct_gap_eV": 3.52, "least_direct_gap_at": "zone-boundary point k = (0, 0.5, 0)"}, "structure": {"cell": {"a": 7.354, "b": 9.079, "c": 10.264, "alpha": 92.57, "beta": 93.94, "gamma": 112.63}, "sites": [["N", "2i", 0.1835, 0.9681, 0.3709], ["N", "2i", 0.2545, 0.1927, 0.5125], ["H", "2i", 0.0755, 0.6629, 0.9356], ["H", "2i", 0.1146, 0.7693, 0.2433], ["H", "2i", 0.1375, 0.5092, 0.1207], ["H", "2i", 0.1444, 0.0286, 0.2981], ["H", "2i", 0.1908, 0.6079, 0.4153], ["H", "2i", 0.1803, 0.5995, 0.6836], ["H", "2i", 0.233, 0.2541, 0.4352], ["H", "2i", 0.3288, 0.9112, 0.0537], ["H", "2i", 0.3203, 0.2548, 0.6004], ["H", "2i", 0.3269, 0.0163, 0.6917], ["H", "2i", 0.3508, 0.7796, 0.7689], ["H", "2i", 0.3665, 0.6593, 0.9922], ["H", "2i", 0.3968, 0.0922, 0.0199], ["H", "2i", 0.3933, 0.4112, 0.7974], ["H", "2i", 0.4295, 0.6733, 0.6517], ["H", "2i", 0.415, 0.5425, 0.2776], ["H", "2i", 0.4664, 0.731, 0.1314], ["Mn", "1a", 0, 0, 0], ["C", "2i", 0.0846, 0.3826, 0.089], ["C", "2i", 0.1208, 0.2905, 0.2013], ["C", "2i", 0.1649, 0.8154, 0.3439], ["C", "2i", 0.1737, 0.3589, 0.9639], ["C", "2i", 0.2053, 0.7296, 0.4392], ["C", "2i", 0.242, 0.0435, 0.4931], ["C", "2i", 0.2659, 0.802, 0.5686], ["C", "2i", 0.2836, 0.9572, 0.5939], ["C", "2i", 0.3089, 0.7097, 0.6746], ["O", "2i", 0.0489, 0.1392, 0.1867], ["O", "2i", 0.1318, 0.2185, 0.9153], ["O", "2i", 0.2183, 0.3699, 0.3042], ["O", "2i", 0.2813, 0.4812, 0.9113], ["O", "2i", 0.2935, 1.0049, 0.0589], ["O", "2i", 0.4177, 0.7612, 0.0487], ["O", "2i", 0.4691, 0.3655, 0.7442]], "relaxed_in": "r²SCAN+rVV10", "starting_structure": "a measured one from the Crystallography Open Database"}, "ground_state": {"method": "r²SCAN+rVV10", "program": "dft", "energy_above_hull_meV_per_atom": 94, "band_gap_eV": 1.76, "magnetic_order": "ferromagnetic", "kind_of_order_is_decided_in_this_method": false}, "notes_on_the_results": {"notes": ["Both edges belong to the majority spin.", "The remaining notes are on the crystal's structure and ground state.", "Its volume ends 6% smaller than in the measured structure from which it began. The calculation leaves out thermal and zero-point expansion.", "The magnetic order is undecided, since the lowest states are too close to rank with confidence. The spins lie 7.4 Å or more apart and hardly couple, so they would be paramagnetic at all but the lowest temperatures."]}, "run_times": {"this_property": ["HSE06 single point with band energies (71 atoms, 12 k-points, bands at 6 k-points, spin-polarised): 91 s on 32 vCPUs (Intel Xeon)."]}}